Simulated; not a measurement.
{"formula": "CaScIrO6", "space_group": "P-31c", "property": "lattice thermal conductivity", "of": {"temperature_K": 600}, "method": {"name": "the phonons' Boltzmann equation with three-phonon, four-phonon and isotope scattering but none by electrons or spins, and wave-like tunnelling between branches, on forces from r²SCAN", "program": "The DFT code, phono3py 4.13 and FourPhonon 1.3, with our own scripts for the force constants", "known_error": "In our test on six metals, against the lattice's part in published calculations that have the electrons' scattering, three came within 15% and three were about 2 to 4 times too high, and four carbides and nitrides that we checked for their high values were 4 to 9 times too high."}, "notes": ["The crystal is taken as perfectly ordered, and any mixing of its elements on one kind of site, as in a solid solution, would usually lower the conductivity, and greatly if their masses differ widely.", "The conductivity is a mean over directions, for the perfect lattice as it is at 0 K, whether or not that survives to this temperature.", "The force constants were fitted to the forces in 78 randomly displaced supercells, without the long-range forces of Born charges, which need a gap.", "The forces are those of the ferromagnetic state that was calculated, at 0 K. Heat that the spins carry is left out, and so is their scattering of phonons. That scattering would lower the lattice's part, above all where the spins are disordered.", "In r²SCAN the crystal has no gap, or one of under 0.1 eV. Heat that electrons carry, which is most of a good metal's, is left out, and so is their scattering of phonons. In our test, InAs, InSb and black phosphorus, whose calculated gaps are under 0.1 eV, came within 13% of their measured conductivities. Cu, TiC and θ-TaN came within 15% of the lattice's part in published calculations that have that scattering, but W was 4 times as high. Al was about 2 to 3.5 times as high as published even without it. TiN, HfN, TaC and NbC, which were checked for their high values, were 4 to 9 times as high as published lattice parts.", "The strongest bonds set the cubic forces' share, which says little of a loosely held atom.", "The carriers' medians are weighted by the heat that each mode carries, and that of the free path needn't be the product of the other two. These medians follow whichever modes still carry the heat, so more scattering can raise them.", "Branches are counted from the lowest at each wavevector.", "The phonons' mesh has 405 wavevectors, and a listed mode's share of the heat is that of all its equivalent wavevectors together. The modes nearest Γ also stand for the longer waves that the mesh misses, so their shares, and those of the lowest frequencies, depend on the mesh.", "Tunnelling between branches is in the conductivity, and is left out of the shares of the heat and of the medians.", "The heat capacity and the diffusivity too are the vibrations' alone.", "The supercells' electrons are smeared by 0.2 eV, which weakens any anomaly that comes from the Fermi surface.", "Wavevectors q are in the reciprocal axes of the conventional cell.", "The values leave out spin–orbit coupling.", "The remaining notes are on the crystal's structure and ground state.", "Without a U, r²SCAN can turn an insulating oxide or halide with moments into a metal.", "The magnetic orders were compared without spin–orbit coupling, which is strong on Ir, and can change which is lowest.", "r²SCAN can give a metal moments that are too large, or that the real one lacks, and can choose the wrong order."], "caution": "Some of these results are doubtful; see the notes after them.", "values": {"conductivity_W_per_m_K": 2.3, "conductivity_by_axis_W_per_m_K": {"a": 2.7, "b": 2.7, "c": 1.6}, "isotopically_pure_conductivity_W_per_m_K": 2.3, "conductivity_in_100_nm_grains_W_per_m_K": 1.9, "conductivity_by_axis_within_one_100_nm_grain_W_per_m_K": {"a": 2.2, "b": 2.2, "c": 1.4}, "frequency_below_which_heat_is_carried_in_100_nm_grains_cm-1": {"50%": 59, "90%": 196}, "percent_of_heat_by_the_lowest_three_branches_in_100_nm_grains": 61, "lattice_thermal_diffusivity_mm2_per_s": 0.79, "isochoric_heat_capacity_MJ_per_m3_K": 2.95, "heat_carriers": {"median_free_path_nm": 14, "median_speed_km_per_s": 2.5, "median_lifetime_ps": 5.1, "percent_of_heat_capacity_that_carries_half_the_heat": 0.72}, "frequency_below_which_heat_is_carried_cm-1": {"50%": 56, "90%": 173}, "percent_of_heat_by_frequency_cm-1": {"0 to 50": 31, "50 to 100": 51, "100 to 150": 6, "150 to 200": 4, "200 to 250": 1, "250 to 300": 1, "300 to 350": 1, "over 350": 4}, "percent_of_heat_by_branch": {"1": 21, "2": 19, "3": 27, "4": 4, "5": 7, "6": 6, "7 to 54": 15}, "modes_that_carry_the_most_heat": [{"branch": 3, "at": "q = (1/9, 0, 0)", "equivalent_wavevectors": 6, "frequency_cm-1": 51, "speed_km_per_s": 6.0, "lifetime_ps": 13, "percent_of_heat": 11.5}, {"branch": 3, "at": "q = (1/9, 0, 1/5)", "equivalent_wavevectors": 12, "frequency_cm-1": 58, "speed_km_per_s": 5.1, "lifetime_ps": 6.1, "percent_of_heat": 6.7}, {"branch": 1, "at": "q = (1/9, 0, 1/5)", "equivalent_wavevectors": 12, "frequency_cm-1": 27, "speed_km_per_s": 2.5, "lifetime_ps": 21, "percent_of_heat": 5.3}, {"branch": 2, "at": "q = (1/9, 0, 1/5)", "equivalent_wavevectors": 12, "frequency_cm-1": 32, "speed_km_per_s": 3.1, "lifetime_ps": 11, "percent_of_heat": 4.4}, {"branch": 1, "at": "q = (1/9, 0, 0)", "equivalent_wavevectors": 6, "frequency_cm-1": 21, "speed_km_per_s": 2.4, "lifetime_ps": 26, "percent_of_heat": 3.8}, {"branch": 2, "at": "q = (1/9, 0, 0)", "equivalent_wavevectors": 6, "frequency_cm-1": 28, "speed_km_per_s": 3.4, "lifetime_ps": 11, "percent_of_heat": 3.1}, {"branch": 1, "at": "q = (1/9, 0, 2/5)", "equivalent_wavevectors": 12, "frequency_cm-1": 38, "speed_km_per_s": 2.2, "lifetime_ps": 13, "percent_of_heat": 2.1}, {"branch": 3, "at": "q = (0, 0, 1/5)", "equivalent_wavevectors": 2, "frequency_cm-1": 29, "speed_km_per_s": 4.0, "lifetime_ps": 16, "percent_of_heat": 1.9}], "heat_capacity_weighted_anharmonic_linewidth_percent_of_frequency": 4.8, "cubic_forces_at_classical_thermal_displacements_percent_of_harmonic": 23, "four_phonon_percent_of_heat_carrying_phonons_scattering": 10, "tunnelling_percent_of_conductivity": 17}, "structure": {"cell": {"a": 5.27, "c": 9.759}, "sites": [["Ca", "2b", 0, 0, 0], ["Sc", "2c", "1/3", "2/3", 0.25], ["Ir", "2d", "2/3", "1/3", 0.25], ["O", "12i", 0.0279, 0.3771, 0.6409]], "relaxed_in": "r²SCAN", "starting_structure": "a calculated one from the Alexandria database"}, "ground_state": {"method": "r²SCAN", "program": "dft", "energy_above_hull_meV_per_atom": 92, "magnetic_order": "ferromagnetic"}, "notes_on_the_results": {"notes": ["The conductivity would be 10% higher without four-phonon scattering, and unchanged in the relaxation-time approximation.", "Our own correction for the longest sound waves, which phono3py's mesh samples poorly, gives 13% of the conductivity.", "The grains' walls are taken to scatter every phonon. The conductivity in grains includes 0.40 W/(m K) of tunnelling, which was calculated again with the walls' scattering added to the modes' widths. The values by axis within one grain include tunnelling.", "Tunnelling isn't calculated again for the mean values without four-phonon scattering and with one isotope of each element, but is held at 0.40 W/(m K).", "By the fitted force constants, the lowest optical mode at Γ is 74 cm⁻¹, moving the atoms mostly perpendicular to c, with 59% of its kinetic energy on Ir, 27% on O and 14% on Sc; and the lowest mode of the waves that double the cell, at M, is 48 cm⁻¹, with 43% of its kinetic energy on Ir, 25% on Ca, 18% on O and 15% on Sc. A mode can be low because its atoms are heavy, so these shares needn't show which atom is held most loosely.", "At 600 K its phonons are strongly damped. Heat then also shifts their frequencies, which is left out, and can change the value by a third or more.", "A separate calculation of its harmonic spectrum, by frozen waves, found no imaginary mode at its own wavevectors.", "The remaining notes are on the crystal's structure and ground state.", "The Ir ions lie on a symmetry axis and, by a rough count from the net moment, may have their d level partly filled. Uniform strains that split it led to no clearly lower state, but no run started from a Jahn–Teller distortion that alternates from ion to ion. So r²SCAN could have missed a gap that needs such a distortion, or an order of the orbitals or charges."]}, "run_times": {"this_property": ["Drawing of randomly displaced supercells: 3 s on 4 vCPUs (AMD EPYC).", "r²SCAN single point, 82 runs (spin-polarised): from 26 s (54 atoms, 30 k-points) to 5.0 min (90 atoms, 30 k-points) on 16 vCPUs, summing to 2.5 h.", "phono3py and FourPhonon, phonon Boltzmann transport with three-phonon scattering and randomly sampled four-phonon processes, after a fit of force constants to given forces (18 atoms, 405 three-phonon q-points): 3.6 min on 16 vCPUs (AMD EPYC).", "Together these used 41 vCPU-hours."]}}